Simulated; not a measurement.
{"formula": "MoNiSi", "space_group": "P2_1/m", "property": "plasma frequency and Fermi velocity", "method": {"name": "r²SCAN", "program": "The DFT code and BoltzTraP2 26.3.1", "known_error": "In our tests on 28 metals, its plasma frequencies missed the measured ones by 13% in the median and were mostly too high, most of all in the magnets Fe and FeSn, at 1.7 and 2.6 times the measured."}, "notes": ["BoltzTraP2 interpolated the bands from 1836 irreducible k-points. The sums over the Fermi surface are at 300 K, without spin–orbit coupling. The plasma frequency is Drude's, unscreened. All electrons are taken to have one mean free path λ, which isn't calculated. Correlations that make electrons heavier are left out."], "structure": {"cell": {"a": 6.078, "b": 3.563, "c": 10.46, "beta": 90.54}, "sites": [["Mo", "2e", 0.0234, 0.25, 0.2095], ["Mo", "2e", 0.5268, 0.25, 0.1208], ["Mo", "2e", 0.6413, 0.25, 0.4209], ["Ni", "2e", 0.0099, 0.25, 0.5851], ["Ni", "2e", 0.1466, 0.25, 0.96], ["Ni", "2e", 0.6384, 0.25, 0.7021], ["Si", "2e", 0.2302, 0.25, 0.4116], ["Si", "2e", 0.2674, 0.25, 0.7481], ["Si", "2e", 0.7667, 0.25, 0.9158]], "relaxed_in": "r²SCAN", "starting_structure": "a calculated one from the Alexandria database"}, "values": {"plasma_frequency_eV": 2.08, "rms_fermi_velocity_1e5_m_per_s": 1.68, "resistivity_times_mean_free_path_1e-16_ohm_m2": 20.9, "lowest_plasma_frequency_eV": 1.75, "highest_plasma_frequency_eV": 2.51, "resistivity_times_mean_free_path_along_best_axis_1e-16_ohm_m2": 14.3, "resistivity_times_mean_free_path_along_worst_axis_1e-16_ohm_m2": 29.1}, "ground_state": {"method": "r²SCAN", "program": "dft", "energy_above_hull_meV_per_atom": 59, "magnetic_order": "none"}, "notes_on_the_results": {"notes": ["The plasma frequency is 2.51 eV along b, 1.89 at 8° from a and 1.75 at 8° from the normal to the ab plane, with a root mean square of 2.08. On their own k-mesh, these sums have 0.73 states per eV and atom at the Fermi level.", "The resistivity times λ is 14.3 × 10⁻¹⁶ Ω m² along b, 25.2 at 5° from a and 29.1 at 5° from the normal to the ab plane, with a harmonic mean of 20.9.", "The remaining notes are on the crystal's structure and ground state.", "The crystal lies 59 meV per atom above another structure of this formula, one from our own calculations in space group Cmcm."]}, "run_times": {"this_property": ["r²SCAN single point with band energies, 9 runs (18 atoms, 192 k-points): from 12 s (bands at 104 k-points) to 77 s (bands at 612 k-points) on 16 vCPUs, summing to 7.6 min.", "BoltzTraP2, band interpolation and Boltzmann transport, 4 runs (18 atoms, 12 bands): from 4 s (104 irreducible k-points) to 23 s (1,836 irreducible k-points) on 4 vCPUs (AMD EPYC), summing to 38 s.", "Together these used 2.1 vCPU-hours."]}}